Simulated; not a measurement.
{"formula": "Ba4Au", "space_group": "Pm-3m", "property": "plasma frequency and Fermi velocity", "method": {"name": "r²SCAN", "program": "The DFT code and BoltzTraP2 26.3.1", "known_error": "In our tests on 28 metals, its plasma frequencies missed the measured ones by 13% in the median and were mostly too high, most of all in the magnets Fe and FeSn, at 1.7 and 2.6 times the measured."}, "notes": ["BoltzTraP2 interpolated the bands from 85 irreducible k-points. The sums over the Fermi surface are at 300 K, without spin–orbit coupling. The plasma frequency is Drude's, unscreened. All electrons are taken to have one mean free path λ, which isn't calculated. Correlations that make electrons heavier are left out."], "caution": "The crystal's structure or ground state is in some doubt; see the notes after the results.", "structure": {"cell": {"a": 6.569}, "sites": [["Ba", "1a", 0, 0, 0], ["Ba", "3c", 0, 0.5, 0.5], ["Au", "1b", 0.5, 0.5, 0.5]], "relaxed_in": "r²SCAN", "starting_structure": "a calculated one from the Alexandria database"}, "values": {"plasma_frequency_eV": 1.97, "rms_fermi_velocity_1e5_m_per_s": 3.87, "resistivity_times_mean_free_path_1e-16_ohm_m2": 51.4}, "ground_state": {"method": "r²SCAN", "program": "dft", "energy_above_hull_meV_per_atom": 13, "magnetic_order": "none"}, "notes_on_the_results": {"notes": ["On their own k-mesh, these sums have 0.56 states per eV and atom at the Fermi level.", "The remaining notes are on the crystal's structure and ground state.", "Another structure of this formula, one from our own calculations in space group I4/mmm, lies 7 meV per atom below the crystal."]}, "run_times": {"this_property": ["r²SCAN single point with band energies, 3 runs (5 atoms, 256 k-points): from 10 s (bands at 85 k-points) to 14 s (bands at 40 k-points) on 4 vCPUs (AMD EPYC), summing to 35 s.", "r²SCAN single point with band energies, 2 runs (5 atoms, 256 k-points, bands at 320 k-points): 11 to 12 s each on 16 vCPUs (AMD EPYC).", "BoltzTraP2, band interpolation and Boltzmann transport, 3 runs (5 atoms, 4 bands): from 3 s (19 irreducible k-points) to 3 s (85 irreducible k-points) on 4 vCPUs (AMD EPYC), summing to 9 s.", "Together these used 9.1 vCPU-minutes."]}}